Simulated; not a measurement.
{"formula": "AgInSn", "space_group": "Ima2", "property": "band gap", "method": {"name": "HSE06, without phonons or spin–orbit coupling", "program": "dft", "known_error": "In our tests HSE06 closed several narrow gaps, of up to 0.3 eV, and an optical one of 0.75 eV. A zero can also be false where the real crystal has a lower symmetry."}, "notes": ["The remaining notes are on the crystal's structure and ground state.", "r²SCAN puts grey tin, the reference for Sn, about 0.1 eV per atom too far below white tin, the metal (against the real difference in Mehl et al., arXiv:2010.07168). So a metal's formation energy can be about 0.1 eV too high for each Sn atom, as our fit to measured intermetallics also finds, with a wide scatter. That changes its energy above the hull only where elemental Sn is a competing phase."], "structure": {"cell": {"a": 5.805, "b": 6.9, "c": 6.874}, "sites": [["Ag", "4a", 0, 0, 0], ["In", "4b", 0.25, 0.1594, 0.3399], ["Sn", "4b", 0.25, 0.6541, 0.1526]], "relaxed_in": "r²SCAN", "starting_structure": "a calculated one from the Alexandria database"}, "values": {"band_gap_eV": 0.0, "band_gap_with_spin_orbit_eV": null}, "ground_state": {"method": "r²SCAN", "program": "dft", "energy_above_hull_meV_per_atom": 89, "band_gap_eV": 0.0, "band_gap_with_spin_orbit_eV": 0.0, "magnetic_order": "none"}, "notes_on_the_results": {"notes": ["HSE06 with spin–orbit coupling wasn't run, since so plain a metal would have no gap with it either."]}, "run_times": {"this_property": ["HSE06 single point with band energies (6 atoms, 108 k-points, bands at 9 k-points): 23 s on 16 vCPUs (AMD EPYC)."]}}